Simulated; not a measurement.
{"formula": "As4Se2S3", "space_group": "C2/c", "property": "infrared spectrum", "method": {"name": "r²SCAN+rVV10, from the harmonic vibrations at Γ and the Born charges, with the response to a field in r²SCAN", "program": "dft", "known_error": "In our tests of r²SCAN on 200 measured infrared and Raman lines of 41 crystals, half of the frequencies were within 1.6% and nine in ten within 7%, soft ones worst, but no intensity was compared with a measurement."}, "notes": ["By symmetry, the optical modes are 13Ag + 14Bg, seen in Raman spectra alone; and 12Au + 12Bu, seen in infrared spectra alone.", "Only a few kinds of bond are examined in naming a mode's motion, so it may also stretch others.", "The lines are at their harmonic, transverse frequencies, and a negative one is imaginary. Stability away from Γ wasn't calculated. Intensities are areas, averaged over directions and for a mole of the formula as it's written. A relative one has the largest as 100, and is null where symmetry forbids the line. Brackets give the direction of the field that is absorbed. Only the main shares of the kinetic energy are given."], "caution": "Some of these results are doubtful; see the notes after them.", "values": {"infrared_active_lines": 24, "strongest_line_cm-1": 322, "its_intensity_km_per_mol": 552, "total_intensity_km_per_mol": 1695, "highest_polar_longitudinal_frequency_cm-1": 361, "lines": [{"frequency_cm-1": -14, "symmetry": "Bu (⊥ b)", "relative_intensity": 0, "raman_active": false, "kinetic_energy": "As 57%, Se 25%, S 18%"}, {"frequency_cm-1": 33, "symmetry": "Bu (⊥ b)", "relative_intensity": 2, "raman_active": false, "kinetic_energy": "As 39%, Se 34%, S 28%"}, {"frequency_cm-1": 37, "symmetry": "Bg", "relative_intensity": null, "raman_active": true, "kinetic_energy": "Se 52%, As 33%, S 15%"}, {"frequency_cm-1": 41, "symmetry": "Au (∥ b)", "relative_intensity": 0, "raman_active": false, "kinetic_energy": "Se 70%, As 24%"}, {"frequency_cm-1": 48, "symmetry": "Bg", "relative_intensity": null, "raman_active": true, "kinetic_energy": "As 40%, Se 32%, S 27%"}, {"frequency_cm-1": 54, "symmetry": "Ag", "relative_intensity": null, "raman_active": true, "kinetic_energy": "Se 83%, As 16%"}, {"frequency_cm-1": 56, "symmetry": "Bu (⊥ b)", "relative_intensity": 0, "raman_active": false, "kinetic_energy": "As 69%, S 28%"}, {"frequency_cm-1": 57, "symmetry": "Au (∥ b)", "relative_intensity": 0, "raman_active": false, "kinetic_energy": "As 58%, Se 26%, S 16%"}, {"frequency_cm-1": 58, "symmetry": "Ag", "relative_intensity": null, "raman_active": true, "kinetic_energy": "As 63%, S 24%"}, {"frequency_cm-1": 64, "symmetry": "Au (∥ b)", "relative_intensity": 0, "raman_active": false, "kinetic_energy": "As 68%, Se 19%"}, {"frequency_cm-1": 70, "symmetry": "Bg", "relative_intensity": null, "raman_active": true, "kinetic_energy": "As 42%, S 41%, Se 18%"}, {"frequency_cm-1": 72, "symmetry": "Bu (⊥ b)", "relative_intensity": 2, "raman_active": false, "kinetic_energy": "As 49%, Se 38%"}, {"frequency_cm-1": 77, "symmetry": "Au (∥ b)", "relative_intensity": 0, "raman_active": false, "kinetic_energy": "As 59%, S 25%, Se 16%"}, {"frequency_cm-1": 90, "symmetry": "Bu (⊥ b)", "relative_intensity": 0, "raman_active": false, "kinetic_energy": "S 56%, As 40%"}, {"frequency_cm-1": 91, "symmetry": "Ag", "relative_intensity": null, "raman_active": true, "kinetic_energy": "Se 41%, As 35%, S 24%"}, {"frequency_cm-1": 98, "symmetry": "Bg", "relative_intensity": null, "raman_active": true, "kinetic_energy": "Se 46%, As 41%"}, {"frequency_cm-1": 104, "symmetry": "Bg", "relative_intensity": null, "raman_active": true, "kinetic_energy": "As 65%, Se 20%"}, {"frequency_cm-1": 105, "symmetry": "Bu (⊥ b)", "relative_intensity": 10, "raman_active": false, "kinetic_energy": "S 44%, As 33%, Se 24%"}, {"frequency_cm-1": 106, "symmetry": "Au (∥ b)", "relative_intensity": 0, "raman_active": false, "kinetic_energy": "As 55%, S 34%"}, {"frequency_cm-1": 114, "symmetry": "Ag", "relative_intensity": null, "raman_active": true, "kinetic_energy": "Se 45%, As 37%, S 19%"}, {"frequency_cm-1": 115, "symmetry": "Bg", "relative_intensity": null, "raman_active": true, "kinetic_energy": "S 75%"}, {"frequency_cm-1": 127, "symmetry": "Bg", "relative_intensity": null, "raman_active": true, "kinetic_energy": "S 59%, Se 23%, As 19%"}, {"frequency_cm-1": 130, "symmetry": "Ag", "relative_intensity": null, "raman_active": true, "kinetic_energy": "S 66%, As 18%, Se 16%"}, {"frequency_cm-1": 148, "symmetry": "Bu (⊥ b)", "relative_intensity": 4, "raman_active": false, "kinetic_energy": "S 52%, Se 27%, As 21%"}, {"frequency_cm-1": 155, "symmetry": "Au (∥ b)", "relative_intensity": 0, "raman_active": false, "kinetic_energy": "S 39%, As 31%, Se 30%"}, {"frequency_cm-1": 162, "symmetry": "Au (∥ b)", "relative_intensity": 0, "raman_active": false, "kinetic_energy": "As 55%, S 26%, Se 19%"}, {"frequency_cm-1": 167, "symmetry": "Bg", "relative_intensity": null, "raman_active": true, "kinetic_energy": "As 77%, S 18%"}, {"frequency_cm-1": 174, "symmetry": "Ag", "relative_intensity": null, "raman_active": true, "kinetic_energy": "As 77%, S 19%"}, {"frequency_cm-1": 183, "symmetry": "Ag", "relative_intensity": null, "raman_active": true, "kinetic_energy": "As 80%, S 16%"}, {"frequency_cm-1": 205, "symmetry": "Bu (⊥ b)", "relative_intensity": 83, "raman_active": false, "kinetic_energy": "As 56%, Se 38%", "motion": "stretches As–Se"}, {"frequency_cm-1": 214, "symmetry": "Bg", "relative_intensity": null, "raman_active": true, "kinetic_energy": "As 72%, Se 25%", "motion": "stretches As–Se"}, {"frequency_cm-1": 215, "symmetry": "Au (∥ b)", "relative_intensity": 0, "raman_active": false, "kinetic_energy": "As 60%, Se 30%", "motion": "stretches As–Se"}, {"frequency_cm-1": 219, "symmetry": "Ag", "relative_intensity": null, "raman_active": true, "kinetic_energy": "As 71%, Se 27%", "motion": "stretches As–Se"}, {"frequency_cm-1": 221, "symmetry": "Bg", "relative_intensity": null, "raman_active": true, "kinetic_energy": "As 71%, Se 23%"}, {"frequency_cm-1": 227, "symmetry": "Ag", "relative_intensity": null, "raman_active": true, "kinetic_energy": "As 78%, Se 20%"}, {"frequency_cm-1": 254, "symmetry": "Bu (⊥ b)", "relative_intensity": 11, "raman_active": false, "kinetic_energy": "As 50%, Se 47%", "motion": "stretches As–Se"}, {"frequency_cm-1": 262, "symmetry": "Au (∥ b)", "relative_intensity": 0, "raman_active": false, "kinetic_energy": "Se 40%, As 39%, S 21%", "motion": "stretches As–Se"}, {"frequency_cm-1": 262, "symmetry": "Ag", "relative_intensity": null, "raman_active": true, "kinetic_energy": "Se 35%, S 33%, As 32%", "motion": "stretches As–Se"}, {"frequency_cm-1": 270, "symmetry": "Bg", "relative_intensity": null, "raman_active": true, "kinetic_energy": "As 57%, Se 41%", "motion": "stretches As–Se"}, {"frequency_cm-1": 291, "symmetry": "Au (∥ b)", "relative_intensity": 22, "raman_active": false, "kinetic_energy": "S 54%, As 38%", "motion": "stretches As–S"}, {"frequency_cm-1": 291, "symmetry": "Ag", "relative_intensity": null, "raman_active": true, "kinetic_energy": "S 44%, As 43%"}, {"frequency_cm-1": 311, "symmetry": "Bg", "relative_intensity": null, "raman_active": true, "kinetic_energy": "S 71%, As 29%", "motion": "stretches As–S"}, {"frequency_cm-1": 319, "symmetry": "Ag", "relative_intensity": null, "raman_active": true, "kinetic_energy": "S 71%, As 29%", "motion": "stretches As–S"}, {"frequency_cm-1": 322, "symmetry": "Bu (⊥ b)", "relative_intensity": 100, "raman_active": false, "kinetic_energy": "S 74%, As 22%", "motion": "stretches As–S"}, {"frequency_cm-1": 325, "symmetry": "Bg", "relative_intensity": null, "raman_active": true, "kinetic_energy": "S 76%, As 21%", "motion": "stretches As–S"}, {"frequency_cm-1": 337, "symmetry": "Bu (⊥ b)", "relative_intensity": 32, "raman_active": false, "kinetic_energy": "S 74%, As 25%", "motion": "stretches As–S"}, {"frequency_cm-1": 342, "symmetry": "Au (∥ b)", "relative_intensity": 10, "raman_active": false, "kinetic_energy": "S 71%, As 27%", "motion": "stretches As–S"}, {"frequency_cm-1": 351, "symmetry": "Bu (⊥ b)", "relative_intensity": 6, "raman_active": false, "kinetic_energy": "S 69%, As 31%", "motion": "stretches As–S"}, {"frequency_cm-1": 355, "symmetry": "Au (∥ b)", "relative_intensity": 21, "raman_active": false, "kinetic_energy": "S 69%, As 31%", "motion": "stretches As–S"}, {"frequency_cm-1": 371, "symmetry": "Ag", "relative_intensity": null, "raman_active": true, "kinetic_energy": "S 80%, As 20%", "motion": "stretches As–S"}, {"frequency_cm-1": 372, "symmetry": "Bg", "relative_intensity": null, "raman_active": true, "kinetic_energy": "S 79%, As 20%", "motion": "stretches As–S"}]}, "structure": {"cell": {"a": 9.996, "b": 11.161, "c": 8.758, "beta": 109.2}, "sites": [["As", "8f", 0.1029, 0.0693, 0.1504], ["As", "8f", 0.1064, 0.4435, 0.4834], ["Se", "8f", 0.1782, 0.3725, 0.9019], ["S", "4e", 0, 0.3389, 0.25], ["S", "8f", 0.0788, 0.1266, 0.5742]], "relaxed_in": "r²SCAN+rVV10", "starting_structure": "a calculated one from the Alexandria database"}, "ground_state": {"method": "r²SCAN+rVV10", "program": "dft", "energy_above_hull_meV_per_atom": 93, "magnetic_order": "none"}, "notes_on_the_results": {"notes": ["The second strongest line, at 205 cm⁻¹, is 83% as strong as the strongest, so a small error could make them change places.", "The Born charges, as means over directions and each element's atoms, are 1.74 for As, −1.34 for Se and −1.43 for S. A line's dipole needn't follow from the mean Born charges, since their principal values run from 0.38 to 3.42 for As, from −3.07 to −0.37 for Se and from −2.97 to −0.25 for S.", "The lowest vibration at Γ, at 14i cm⁻¹, is too near zero to tell whether the crystal would distort.", "The remaining notes are on the crystal's structure and ground state.", "At its size, the gap in r²SCAN+rVV10 is typically 20 to 40% too narrow, by our tests, and can be under half the real one."]}, "run_times": {"this_property": ["r²SCAN+rVV10 finite-difference Γ-point phonons with their ground state (18 atoms, 45 k-points): 13 s on one H100 GPU.", "r²SCAN+rVV10 finite-difference Γ-point phonons with their ground state (18 atoms, 200 k-points): 17 min on 16 vCPUs (AMD EPYC).", "r²SCAN DFPT permittivity and Born charges with their ground state (18 atoms, 45 k-points, further k-points of its own for the field's response): 8 s on one H100 GPU.", "Together these used 4.4 vCPU-hours and 21 s of an H100."]}}